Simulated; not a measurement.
{"material": "amorphous SiO₂/largely crystalline HfO₂ with an oxide layer of 75% B and 25% Zr", "family": "dipole layers between amorphous silica and largely crystalline hafnia", "design": {"dopant": "B", "codopant": "Zr", "share": 25}, "added_cations_1e14_per_cm2": {"B": 5.44, "Zr": 1.81}, "method": "Learned potentials made this structure. NEP89 quenched the two films, and PET-MAD relaxed them, and then, with every mass set to 25 u, melted the middle of the stack at 5000 K, held it at 3200 K for 4.5 ps, cooled it to 1400 K in 9 ps and then to 100 K, and relaxed it. r²SCAN at 500 eV (PAW, Γ point, dipole correction) then relaxed it for up to 12 steps, towards 0.12 eV/Å. Atoms tagged 0 stayed where the potentials put them, and those tagged 2 moved as one body. The undoped stacks' and crystalline oxides' values were calculated beforehand in the DFT code, with the same PAW files. A threshold shift is the vacuum step of a blank, which is the same stack with a layer of HfO₂, less this stack's.", "check_against_measurements": "This method missed its check: for six elements, differences between mean shifts were 0.32 V off, where 0.25 was allowed and predicting no change gives 0.44. That supports a large change's direction, and not its size. The other quantities are unchecked. No measured shift was compared for B. No measured shift was compared for Zr.", "limits": "There is no silicon channel, gate metal or fixed charge, and the layer was put at the interface by hand. The potentials have no explicit long-range electrostatics. PET-MAD's energies favour large dipoles more than r²SCAN's do, so it probably exaggerates differences between layers. The slab's free faces can set its gap. The melt's height is fixed by an assumed volume for each oxide, which the added thickness mostly repeats.", "note": "This is one small glass. Its step scatters from glass to glass by 0.6 to 1.2 V, depending on the layer, so only the mean of many is a prediction. A state's shares are as the DFT code divides it among the atoms, and another division would give other shares.", "zero_of_the_shifts": "The blank only adds HfO₂ to HfO₂, which should shift nothing, yet its vacuum step lies 0.26 ± 0.05 V from that of the stack with no layer, for an unknown cause. So the zero of these shifts is unsure by about that much, and those from the blank were mostly more negative than the measured ones. This layer's mean shift is negative from the blank and positive from the stack with no layer, so the calculation doesn't show which way it moves a threshold.", "threshold_shift_of_all_cells_V": {"mean": -0.006, "standard_error": 0.083, "cells": 126, "mean_from_the_stack_with_no_layer": 0.252}, "r2SCAN": {"vacuum_step_hafnia_less_silica_eV": -0.676, "slab_gap_eV": 4.028, "highest_filled_state_shares": {"Si": 0.0, "O": 0.95, "Hf": 0.05, "B": 0.0, "Zr": 0.0}, "lowest_empty_state_shares": {"Si": 0.0, "O": 0.33, "Hf": 0.33, "B": 0.02, "Zr": 0.32}, "threshold_shift_V": -0.175, "largest_force_left_eV_per_angstrom": 0.156, "dopants": {"B": {"effective_coordination_number": 3.39, "oxygen_bond_angstrom": 1.419, "share_of_its_oxygens_on_Si": 0.05, "share_of_its_oxygens_on_Hf": 0.84}, "Zr": {"effective_coordination_number": 4.85, "oxygen_bond_angstrom": 2.084, "share_of_its_oxygens_on_Si": 0.0, "share_of_its_oxygens_on_Hf": 0.91}}, "Si_O_Si_bridges": 47, "oxygens_on_one_Si": 2, "O_O_bonds": 0}, "structure_from_the_learned_potentials": {"cell_angstrom": [10.5, 10.5, 29.0], "elements": "Si O Si O O O O O O Si O O O O Si Si O Si O Si O O O O Si O Si Si O O Si O O Si Si Si O O O Si O Si O O O Si Si Si Si O O O O O O O O O O O Si Si O O Si O O Si O O O O O O O Hf Hf O O Hf O O O Hf O O Hf O Hf O O Hf O Hf O O Hf Hf O O Hf O O Hf O O O O Hf Hf Hf O O O O O Hf O Hf O O O O O O O O Hf Hf O O O Hf Hf Hf O O O O O O Hf Hf O B B B O O O O O O O Zr B O O B O O O Zr O B", "tags": "000101000011010100011110011110011111011001010010000110010001110111100011112121111121212121212111112212112121222211122122222112111221221212221222111111111111111111111", "positions_angstrom": [[9.522, 5.212, 6.504], [1.116, 10.161, 7.715], [8.882, 2.516, 6.498], [2.105, 9.564, 11.871], [2.77, 6.05, 5.672], [8.282, 2.924, 12.527], [8.828, 3.955, 5.721], [6.67, 3.954, 9.07], [2.35, 8.626, 5.79], [1.227, 9.735, 6.125], [0.219, 7.682, 12.54], [9.179, 5.48, 12.578], [7.623, 1.512, 6.23], [4.533, 8.286, 10.168], [9.323, 7.994, 6.444], [3.393, 4.405, 9.25], [2.025, 3.406, 5.41], [4.542, 7.228, 8.955], [2.175, 1.933, 7.46], [2.911, 0.29, 11.155], [8.563, 1.13, 10.611], [0.766, 1.829, 9.628], [2.377, 1.754, 11.641], [5.944, 7.46, 8.136], [6.15, 8.318, 6.756], [4.503, 0.11, 11.373], [9.303, 7.044, 12.085], [10.175, 7.957, 9.546], [2.782, 0.226, 9.539], [8.635, 5.38, 7.872], [1.447, 2.0, 6.003], [6.851, 9.627, 10.322], [6.264, 2.169, 11.031], [7.165, 9.234, 13.131], [9.287, 4.019, 11.84], [1.377, 2.777, 10.831], [1.71, 0.561, 5.282], [4.292, 3.101, 9.567], [5.788, 8.705, 12.477], [3.375, 7.465, 6.24], [9.518, 6.581, 5.662], [7.594, 1.636, 11.808], [7.717, 8.217, 6.336], [4.236, 5.759, 9.594], [3.365, 7.484, 7.866], [2.111, 4.739, 6.386], [1.62, 8.0, 11.747], [8.258, 4.146, 8.847], [6.875, 0.624, 7.397], [3.033, 4.495, 7.681], [9.944, 7.774, 7.95], [7.413, 0.333, 12.784], [0.267, 3.341, 11.871], [5.924, 9.937, 6.849], [8.842, 2.826, 8.095], [9.633, 9.419, 10.003], [4.935, 7.755, 5.785], [0.576, 4.932, 6.884], [10.242, 9.147, 5.756], [1.199, 7.778, 10.146], [8.279, 10.258, 9.816], [5.824, 2.653, 9.54], [5.98, 1.523, 8.389], [9.232, 6.974, 10.454], [5.413, 9.314, 11.034], [8.934, 4.244, 10.29], [8.256, 8.114, 12.706], [1.67, 0.915, 8.612], [10.326, 1.927, 6.126], [8.086, 10.448, 8.242], [2.088, 4.101, 10.182], [2.647, 7.028, 12.539], [7.262, 8.047, 19.054], [10.012, 1.172, 18.572], [1.453, 4.684, 23.713], [2.37, 9.968, 15.643], [8.458, 6.129, 22.183], [2.156, 4.373, 14.018], [8.022, 1.232, 20.007], [0.275, 9.769, 18.974], [9.621, 3.745, 18.973], [10.354, 7.747, 18.47], [6.701, 2.294, 21.707], [10.236, 5.775, 19.184], [1.446, 2.241, 23.651], [8.578, 9.933, 18.483], [3.202, 3.537, 23.29], [1.488, 6.156, 20.091], [6.703, 3.544, 23.294], [1.53, 8.197, 15.04], [4.956, 9.935, 23.71], [8.425, 3.63, 17.233], [10.2, 7.536, 21.692], [3.065, 7.243, 19.502], [10.368, 3.571, 16.129], [2.056, 8.991, 19.626], [0.908, 2.758, 18.819], [3.485, 10.44, 19.087], [6.706, 10.263, 21.897], [8.459, 9.941, 23.708], [6.291, 2.393, 19.541], [3.206, 5.008, 21.898], [4.427, 8.739, 18.593], [4.589, 7.694, 16.777], [10.203, 10.263, 21.886], [4.184, 5.951, 15.429], [3.201, 2.286, 21.702], [1.667, 0.885, 19.743], [4.956, 0.878, 22.188], [10.206, 8.79, 23.276], [1.454, 0.875, 22.175], [10.195, 2.29, 21.696], [8.904, 8.446, 15.819], [2.888, 7.03, 17.519], [8.463, 5.936, 20.083], [8.454, 2.248, 23.659], [4.956, 6.126, 22.186], [4.795, 6.28, 20.055], [3.208, 8.789, 23.28], [6.716, 7.542, 21.701], [3.21, 7.535, 21.697], [3.208, 10.259, 21.889], [4.95, 4.687, 23.718], [0.972, 9.654, 17.118], [6.943, 9.212, 14.717], [1.456, 7.493, 23.645], [6.867, 4.188, 18.57], [1.767, 2.905, 15.24], [6.632, 6.209, 19.326], [8.466, 7.498, 23.658], [6.705, 5.014, 21.904], [3.804, 2.86, 15.751], [8.454, 0.882, 22.181], [1.455, 6.121, 22.179], [2.463, 6.272, 14.4], [4.949, 2.244, 23.663], [9.434, 5.618, 17.13], [4.961, 7.494, 23.656], [8.455, 4.692, 23.715], [10.205, 5.008, 21.894], [2.399, 3.51, 19.851], [6.711, 8.791, 23.286], [10.202, 3.538, 23.286], [1.457, 9.935, 23.7], [3.637, 2.151, 17.048], [3.483, 3.207, 20.562], [7.568, 9.011, 18.223], [5.864, 6.209, 17.411], [1.776, 1.049, 14.643], [3.574, 0.64, 17.169], [7.763, 1.784, 17.802], [4.778, 3.486, 20.386], [4.981, 0.844, 20.001], [6.958, 3.909, 15.869], [5.253, 4.351, 16.583], [7.634, 8.917, 15.827], [4.704, 2.716, 17.856], [1.063, 4.801, 17.822], [0.23, 4.927, 16.659], [2.142, 2.456, 17.263], [4.063, 9.006, 15.434], [0.779, 5.868, 15.673], [0.096, 7.681, 16.431], [6.89, 9.052, 16.991], [8.568, 0.975, 18.716]]}, "structure_after_r2SCAN": {"cell_angstrom": [10.5, 10.5, 29.0], "elements": "Si O Si O O O O O O Si O O O O Si Si O Si O Si O O O O Si O Si Si O O Si O O Si Si Si O O O Si O Si O O O Si Si Si Si O O O O O O O O O O O Si Si O O Si O O Si O O O O O O O Hf Hf O O Hf O O O Hf O O Hf O Hf O O Hf O Hf O O Hf Hf O O Hf O O Hf O O O O Hf Hf Hf O O O O O Hf O Hf O O O O O O O O Hf Hf O O O Hf Hf Hf O O O O O O Hf Hf O B B B O O O O O O O Zr B O O B O O O Zr O B", "tags": "000101000011010100011110011110011111011001010010000110010001110111100011112121111121212121212111112212112121222211122122222112111221221212221222111111111111111111111", "positions_angstrom": [[9.522, 5.212, 6.504], [1.116, 10.161, 7.715], [8.882, 2.516, 6.498], [1.856, 9.836, 11.756], [2.77, 6.05, 5.672], [8.296, 2.904, 12.528], [8.828, 3.955, 5.721], [6.67, 3.954, 9.07], [2.35, 8.626, 5.79], [1.227, 9.735, 6.125], [0.349, 7.642, 12.514], [9.221, 5.468, 12.586], [7.623, 1.512, 6.23], [4.541, 8.295, 10.155], [9.323, 7.994, 6.444], [3.402, 4.416, 9.244], [2.025, 3.406, 5.41], [4.542, 7.228, 8.955], [2.175, 1.933, 7.46], [2.91, 0.395, 11.12], [8.56, 1.11, 10.621], [0.773, 1.825, 9.638], [2.485, 1.895, 11.576], [5.944, 7.46, 8.136], [6.15, 8.318, 6.756], [4.449, 0.044, 11.469], [9.414, 7.015, 12.073], [10.198, 7.968, 9.533], [2.863, 0.306, 9.498], [8.635, 5.38, 7.872], [1.447, 2.0, 6.003], [6.807, 9.661, 10.331], [6.265, 2.134, 11.034], [7.238, 9.172, 13.127], [9.297, 4.009, 11.842], [1.391, 2.826, 10.802], [1.71, 0.561, 5.282], [4.3, 3.116, 9.572], [5.848, 8.656, 12.491], [3.375, 7.465, 6.24], [9.518, 6.581, 5.662], [7.6, 1.609, 11.825], [7.717, 8.217, 6.336], [4.253, 5.762, 9.593], [3.365, 7.484, 7.866], [2.111, 4.739, 6.386], [1.638, 8.216, 11.666], [8.258, 4.146, 8.847], [6.875, 0.624, 7.397], [3.033, 4.495, 7.681], [9.944, 7.774, 7.95], [7.436, 0.294, 12.815], [0.289, 3.361, 11.864], [5.924, 9.937, 6.849], [8.842, 2.826, 8.095], [9.578, 9.382, 10.02], [4.935, 7.755, 5.785], [0.576, 4.932, 6.884], [10.242, 9.147, 5.756], [1.241, 7.9, 10.085], [8.249, 10.247, 9.821], [5.827, 2.651, 9.546], [5.98, 1.523, 8.389], [9.357, 6.912, 10.445], [5.396, 9.291, 11.075], [8.928, 4.226, 10.294], [8.356, 8.112, 12.627], [1.67, 0.915, 8.612], [10.326, 1.927, 6.126], [8.086, 10.448, 8.242], [2.066, 4.155, 10.136], [2.904, 7.552, 12.401], [7.735, 8.927, 18.845], [10.516, 2.03, 18.405], [1.961, 5.589, 23.533], [2.809, 10.779, 15.495], [8.966, 7.034, 22.003], [2.597, 5.149, 13.922], [8.534, 2.102, 19.838], [0.763, 10.622, 18.836], [10.112, 4.616, 18.852], [10.819, 8.612, 18.315], [7.209, 3.198, 21.527], [10.734, 6.646, 19.066], [1.954, 3.145, 23.47], [9.062, 10.811, 18.306], [3.71, 4.441, 23.109], [2.008, 7.048, 19.915], [7.211, 4.448, 23.114], [1.952, 9.019, 14.857], [5.464, 10.839, 23.53], [8.922, 4.496, 17.089], [10.708, 8.441, 21.512], [3.572, 8.117, 19.277], [10.862, 4.406, 16.038], [2.559, 9.857, 19.432], [1.396, 3.617, 18.691], [3.994, 11.307, 18.923], [7.214, 11.168, 21.716], [8.967, 10.846, 23.528], [6.802, 3.262, 19.372], [3.714, 5.912, 21.718], [4.925, 9.624, 18.367], [5.148, 8.572, 16.539], [10.71, 11.167, 21.706], [4.687, 6.763, 15.274], [3.709, 3.191, 21.522], [2.168, 1.754, 19.596], [5.464, 1.782, 22.008], [10.714, 9.694, 23.096], [1.962, 1.779, 21.995], [10.703, 3.195, 21.516], [9.339, 9.246, 15.592], [3.415, 7.914, 17.294], [8.951, 6.84, 19.91], [8.962, 3.153, 23.479], [5.464, 7.03, 22.006], [5.293, 7.173, 19.872], [3.715, 9.693, 23.1], [7.224, 8.446, 21.521], [3.718, 8.439, 21.517], [3.716, 11.164, 21.709], [5.458, 5.591, 23.538], [1.423, 10.485, 16.962], [7.117, 9.008, 14.739], [1.963, 8.398, 23.465], [7.363, 5.064, 18.408], [2.238, 3.694, 15.145], [7.121, 7.083, 19.15], [8.974, 8.402, 23.478], [7.213, 5.918, 21.724], [4.287, 3.674, 15.588], [8.962, 1.786, 22.001], [1.963, 7.025, 21.999], [2.915, 7.026, 14.329], [5.457, 3.148, 23.483], [9.922, 6.483, 17.001], [5.469, 8.398, 23.476], [8.963, 5.596, 23.534], [10.713, 5.912, 21.714], [2.898, 4.401, 19.686], [7.219, 9.696, 23.106], [10.709, 4.442, 23.105], [1.965, 10.839, 23.52], [4.141, 2.987, 16.886], [3.99, 4.096, 20.384], [8.054, 9.907, 18.039], [6.375, 7.068, 17.233], [2.215, 1.856, 14.518], [4.049, 1.478, 17.004], [8.27, 2.654, 17.635], [5.286, 4.372, 20.201], [5.491, 1.723, 19.824], [7.467, 4.765, 15.719], [5.753, 5.197, 16.417], [8.011, 9.423, 15.697], [5.225, 3.551, 17.677], [1.553, 5.665, 17.704], [0.72, 5.772, 16.553], [2.66, 3.314, 17.153], [4.503, 9.862, 15.223], [1.26, 6.697, 15.565], [0.547, 8.524, 16.273], [7.368, 9.937, 16.795], [9.075, 1.843, 18.545]]}, "run_times": ["melt and quench of 2 cells with the learned potential PET-MAD, 64 runs (165 atoms): 2,003 to 8,393 s each on 4 vCPUs (AMD EPYC, Intel Xeon).", "r²SCAN relaxation, 128 runs (165 atoms): 113 to 844 s each on 16 vCPUs (AMD EPYC, Intel Xeon).", "HSE06 single point, 4 runs (165 atoms): 447 to 680 s each on 16 vCPUs (AMD EPYC, Intel Xeon)."]}